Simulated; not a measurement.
{"series": "Capture at the (-1/-2) level of La_Al in α-Al₂O₃, alone and with a neighbouring defect", "what_changes": "the neighbour", "about": "These values are gathered from the members' own records, and the series may have further members that aren't given here. A pair of members is compared in the methods that have both. The methods disagree on it if two put it in opposite orders, each by more than any stated margin, and it's otherwise too close to tell if one is within that margin. Signs are counted likewise. A percentage is null where the mean size is within the margin. Agreement between methods doesn't show that they're right.", "quantities": [{"quantity": "the level above the valence band, in eV", "methods_and_checks": ["DFT, in supercells of 120 to 224 sites, with the screened hybrid HSE06, r²SCAN with 1/ε∞ of exact exchange (DD-r²SCAN), the middle-range hybrid HISS and plain r²SCAN. Each has its own band edges and its own curves, along the line between the two charges' minima. A small v is a vacancy. HSE06's levels passed their lab check, missing 55 measured ones, mostly in Si, Ge and GaN, by 0.13 eV on average (10% of the gap), while HISS's and r²SCAN's failed it. HSE06's differences within a host missed by 0.14 eV, nearly their own mean size, its only three in oxides were about 0.4 eV too shallow, and no gate oxide or silicon nitride was checked."], "members": [{"member": "La_Al–v_Al", "note": "-2 is never the stable charge. Its own record has further notes.", "HSE06": 2.38, "DD-r²SCAN": 3.31, "HISS": 3.07, "r²SCAN": 1.26}, {"member": "La_Al–v_O", "note": "Its own record has further notes. It's outside the gap in r²SCAN.", "HSE06": 7.91, "DD-r²SCAN": 9.2, "HISS": 8.72, "r²SCAN": 7.26}, {"member": "C_Al–La_Al", "note": "Its own record has further notes. In C_Al–La_Al(-1), C has left its site. In C_Al–La_Al(-2), C has left its site.", "HSE06": 5.78, "DD-r²SCAN": 6.67, "HISS": 6.33, "r²SCAN": 4.9}, {"member": "F_O–La_Al", "note": "Its own record has further notes. In F_O–La_Al(-1), F has left its site. In F_O–La_Al(-2), F has left its site.", "HSE06": 7.42, "DD-r²SCAN": 8.48, "HISS": 8.13, "r²SCAN": 6.57}, {"member": "La_Al–Si_Al", "note": "-2 is never the stable charge. Its own record has further notes. In La_Al–Si_Al(-1), Si has left its site. In La_Al–Si_Al(-2), Si has left its site.", "HSE06": 7.61, "DD-r²SCAN": 8.69, "HISS": 8.37, "r²SCAN": 6.73}, {"member": "Ga_Al–La_Al", "note": "-1 is never the stable charge.", "HSE06": 6.97, "DD-r²SCAN": 8.23, "HISS": 7.71, "r²SCAN": 6.22}, {"member": "La_Al–Y_Al", "note": "Its own record has further notes. It's outside the gap in r²SCAN.", "HSE06": 7.99, "DD-r²SCAN": 9.27, "HISS": 8.82, "r²SCAN": 7.3}, {"member": "La_Al–Zr_Al", "note": "Its own record has further notes. It's outside the gap in r²SCAN.", "HSE06": 7.97, "DD-r²SCAN": 9.22, "HISS": 8.79, "r²SCAN": 7.19}], "agreement": {"margin": 0.03, "all methods": {"on_each_member's_sign": {"agree": 8, "disagree": 0}, "on_each_pair's_order": {"agree": 26, "disagree": 1, "too_close_to_tell": 1}}, "DD-r²SCAN against HSE06": {"on_each_member's_sign": {"agree": 8, "disagree": 0}, "on_each_pair's_order": {"agree": 26, "disagree": 0, "too_close_to_tell": 2}, "mean_difference": 1.13, "mean_absolute_difference_as_percent_of_the_mean_size": 16.7, "mean_absolute_difference_in_changes_between_members_as_percent_of_their_mean_size": 10.0}, "HISS against HSE06": {"on_each_member's_sign": {"agree": 8, "disagree": 0}, "on_each_pair's_order": {"agree": 27, "disagree": 0, "too_close_to_tell": 1}, "mean_difference": 0.739, "mean_absolute_difference_as_percent_of_the_mean_size": 10.9, "mean_absolute_difference_in_changes_between_members_as_percent_of_their_mean_size": 5.5}, "r²SCAN against HSE06": {"on_each_member's_sign": {"agree": 8, "disagree": 0}, "on_each_pair's_order": {"agree": 26, "disagree": 1, "too_close_to_tell": 1}, "mean_difference": -0.825, "mean_absolute_difference_as_percent_of_the_mean_size": 12.2, "mean_absolute_difference_in_changes_between_members_as_percent_of_their_mean_size": 8.8}}}, {"quantity": "the mean of the two charges' relaxation energies, in eV", "methods_and_checks": ["DFT, in supercells of 120 to 224 sites, with the screened hybrid HSE06, r²SCAN with 1/ε∞ of exact exchange (DD-r²SCAN), the middle-range hybrid HISS and plain r²SCAN. Each has its own band edges and its own curves, along the line between the two charges' minima. A small v is a vacancy. These missed their lab check: 20 in HSE06, mostly in GaN, were too large by 0.17 eV on average (53% of their mean), as an offset and not a factor, though changes within a host were good to 28%."], "members": [{"member": "La_Al–v_Al", "note": "-2 is never the stable charge. Its own record has further notes.", "HSE06": 3.47, "DD-r²SCAN": 3.94, "HISS": 4.06, "r²SCAN": 2.73}, {"member": "La_Al–v_O", "note": "Its own record has further notes.", "HSE06": 1.14, "DD-r²SCAN": 1.21, "HISS": 1.21, "r²SCAN": 1.09}, {"member": "C_Al–La_Al", "note": "Its own record has further notes. In C_Al–La_Al(-1), C has left its site. In C_Al–La_Al(-2), C has left its site.", "HSE06": 1.85, "DD-r²SCAN": 2.04, "HISS": 2.03, "r²SCAN": 1.76}, {"member": "F_O–La_Al", "note": "Its own record has further notes. In F_O–La_Al(-1), F has left its site. In F_O–La_Al(-2), F has left its site.", "HSE06": 1.36, "DD-r²SCAN": 1.46, "HISS": 1.45, "r²SCAN": 1.32}, {"member": "La_Al–Si_Al", "note": "-2 is never the stable charge. Its own record has further notes. In La_Al–Si_Al(-1), Si has left its site. In La_Al–Si_Al(-2), Si has left its site. HSE06's, DD-r²SCAN's, HISS's and r²SCAN's rest on an extended curve.", "HSE06": 2.72, "DD-r²SCAN": 2.9, "HISS": 2.91, "r²SCAN": 2.59}, {"member": "Ga_Al–La_Al", "note": "-1 is never the stable charge.", "HSE06": 1.65, "DD-r²SCAN": 1.81, "r²SCAN": 1.56}, {"member": "La_Al–Y_Al", "note": "Its own record has further notes. HSE06's rests on an extended curve. In r²SCAN the relaxation energy of La_Al–Y_Al(-2) is from a calculated point that the curves leave out, where the carrier has partly spread.", "HSE06": 1.75, "DD-r²SCAN": 1.89, "HISS": 1.91, "r²SCAN": 1.57}, {"member": "La_Al–Zr_Al", "note": "Its own record has further notes. r²SCAN's rests on an extended curve.", "HSE06": 1.58, "DD-r²SCAN": 1.65, "HISS": 1.68, "r²SCAN": 1.55}]}, {"quantity": "the classical barrier to capturing an electron, in eV, where the level is in the gap and the curves give one under 2.5", "methods_and_checks": ["DFT, in supercells of 120 to 224 sites, with the screened hybrid HSE06, r²SCAN with 1/ε∞ of exact exchange (DD-r²SCAN), the middle-range hybrid HISS and plain r²SCAN. Each has its own band edges and its own curves, along the line between the two charges' minima. A small v is a vacancy. These missed their lab check: half of 16 in HSE06 were 0.12 to 2.3 eV where the measured activation energy is under 0.09, so a high one doesn't show that the real capture is slow."], "members": [{"member": "La_Al–v_Al", "note": "-2 is never the stable charge. Its own record has further notes. HSE06's, HISS's and r²SCAN's rest on an extended curve.", "HSE06": 0.08}, {"member": "La_Al–v_O", "note": "Its own record has further notes.", "DD-r²SCAN": 0.01, "HISS": 0.05}, {"member": "C_Al–La_Al", "note": "Its own record has further notes. In C_Al–La_Al(-1), C has left its site. In C_Al–La_Al(-2), C has left its site.", "HSE06": 0.04, "r²SCAN": 0.05}, {"member": "F_O–La_Al", "note": "Its own record has further notes. In F_O–La_Al(-1), F has left its site. In F_O–La_Al(-2), F has left its site.", "HSE06": 0.09, "DD-r²SCAN": 0.0, "HISS": 0.01}, {"member": "La_Al–Si_Al", "note": "-2 is never the stable charge. Its own record has further notes. In La_Al–Si_Al(-1), Si has left its site. In La_Al–Si_Al(-2), Si has left its site. HSE06's and r²SCAN's rest on an extended curve."}, {"member": "Ga_Al–La_Al", "note": "-1 is never the stable charge. DD-r²SCAN's rests on an extended curve.", "HSE06": 0.04, "DD-r²SCAN": 0.0, "HISS": 0.0, "r²SCAN": 0.07}, {"member": "La_Al–Y_Al", "note": "Its own record has further notes."}, {"member": "La_Al–Zr_Al", "note": "Its own record has further notes.", "DD-r²SCAN": 0.06}]}, {"quantity": "the classical barrier to capturing a hole, in eV, where the level is in the gap and the curves give one under 2.5", "methods_and_checks": ["DFT, in supercells of 120 to 224 sites, with the screened hybrid HSE06, r²SCAN with 1/ε∞ of exact exchange (DD-r²SCAN), the middle-range hybrid HISS and plain r²SCAN. Each has its own band edges and its own curves, along the line between the two charges' minima. A small v is a vacancy. These missed their lab check: half of 16 in HSE06 were 0.12 to 2.3 eV where the measured activation energy is under 0.09, so a high one doesn't show that the real capture is slow."], "members": [{"member": "La_Al–v_Al", "note": "-2 is never the stable charge. Its own record has further notes.", "HSE06": 0.01, "DD-r²SCAN": 0.06, "HISS": 0.0, "r²SCAN": 0.04}, {"member": "La_Al–v_O", "note": "Its own record has further notes. HSE06's is over 2.5."}, {"member": "C_Al–La_Al", "note": "Its own record has further notes. In C_Al–La_Al(-1), C has left its site. In C_Al–La_Al(-2), C has left its site. HSE06's is over 2.5."}, {"member": "F_O–La_Al", "note": "Its own record has further notes. In F_O–La_Al(-1), F has left its site. In F_O–La_Al(-2), F has left its site. HSE06's is over 2.5."}, {"member": "La_Al–Si_Al", "note": "-2 is never the stable charge. Its own record has further notes. In La_Al–Si_Al(-1), Si has left its site. In La_Al–Si_Al(-2), Si has left its site. HSE06's is over 2.5."}, {"member": "Ga_Al–La_Al", "note": "-1 is never the stable charge. HSE06's is over 2.5."}, {"member": "La_Al–Y_Al", "note": "Its own record has further notes. HSE06's is over 2.5."}, {"member": "La_Al–Zr_Al", "note": "Its own record has further notes. HSE06's is over 2.5."}]}]}